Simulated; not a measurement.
{"formula": "CuAgAu14", "space_group": "Amm2", "property": "Mössbauer parameters", "of": {"nucleus": "197Au"}, "method": {"name": "r²SCAN", "program": "dft", "known_error": "Those of linear gold(I) were 11 to 38% too small, and those of square-planar gold(III) up to 1.9 mm/s off, most of all where the measured one is near zero."}, "notes": ["Spin–orbit coupling is left out, which can move the gradients at and beside Au. In our tests it moved some heavy elements' by next to nothing, and Bi's in Bi₂Se₃ by over half."], "caution": "Some of these results are doubtful; see the notes after them.", "structure": {"cell": {"a": 9.548, "b": 5.779, "c": 9.986}, "sites": [["Cu", "2a", 0, 0, 0], ["Ag", "2a", 0, 0, 0.5031], ["Au", "2b", 0.5, 0, 0.3312], ["Au", "2b", 0.5, 0, 0.8324], ["Au", "4c", 0.241, 0, 0.1643], ["Au", "4c", 0.25, 0, 0.6664], ["Au", "4d", 0, 0.2482, 0.7526], ["Au", "4e", 0.5, 0.2486, 0.0813], ["Au", "8f", 0.2434, 0.2478, 0.918]], "relaxed_in": "r²SCAN", "starting_structure": "a calculated one from the Alexandria database"}, "values": {"sites": {"Au1": {"isomer_shift_mm_per_s": null, "quadrupole_splitting_mm_per_s": 0.44, "Vzz_1e21_V_per_m2": 4.17, "asymmetry": 0.01, "Vzz_axis": "along a"}, "Au2": {"isomer_shift_mm_per_s": null, "quadrupole_splitting_mm_per_s": 0.33, "Vzz_1e21_V_per_m2": 3.13, "asymmetry": 0.23, "Vzz_axis": "along a"}, "Au3": {"isomer_shift_mm_per_s": null, "quadrupole_splitting_mm_per_s": 0.41, "Vzz_1e21_V_per_m2": 3.82, "asymmetry": 0, "Vzz_axis": "along its bonds to Au and Cu"}, "Au4": {"isomer_shift_mm_per_s": null, "quadrupole_splitting_mm_per_s": 0.26, "Vzz_1e21_V_per_m2": 2.47, "asymmetry": 0.04, "Vzz_axis": "along its bonds to Ag and Au"}, "Au5": {"isomer_shift_mm_per_s": null, "quadrupole_splitting_mm_per_s": 0.7, "Vzz_1e21_V_per_m2": 6.19, "asymmetry": 0.63, "Vzz_axis": "along c"}, "Au6": {"isomer_shift_mm_per_s": null, "quadrupole_splitting_mm_per_s": 0.21, "Vzz_1e21_V_per_m2": 1.98, "asymmetry": 0.28, "Vzz_axis": "along a"}, "Au7": {"isomer_shift_mm_per_s": null, "quadrupole_splitting_mm_per_s": 0.48, "Vzz_1e21_V_per_m2": 4.29, "asymmetry": 0.57, "Vzz_axis": "at 27° to its shortest bond (to Cu)"}}}, "ground_state": {"method": "r²SCAN", "program": "dft", "energy_above_hull_meV_per_atom": 19, "magnetic_order": "none"}, "notes_on_the_results": {"notes": ["The parameters are for atoms at rest. Velocities are for the γ ray of 77.3 keV. The splitting has the sign of eQVzz, for the ground level's tabulated quadrupole moment Q of +547 mb (Stone, IAEA, INDC(NDS)-0833, 2021). A site's number counts its element's sites in the structure's order.", "At Au1 the isomer shift comes out as −0.67 mm/s.", "At Au1, a coarser mesh of k-points changes the quadrupole splitting by 0.05 mm/s.", "At Au2 the isomer shift comes out as −0.66 mm/s.", "At Au2, a coarser mesh of k-points changes the quadrupole splitting by 0.04 mm/s.", "At Au3 the isomer shift comes out as −0.64 mm/s.", "At Au3, a coarser mesh of k-points changes the quadrupole splitting by 0.05 mm/s.", "At Au4 the isomer shift comes out as −0.74 mm/s.", "At Au4, a coarser mesh of k-points changes the quadrupole splitting by 0.04 mm/s.", "At Au5 the isomer shift comes out as −0.14 mm/s.", "At Au5, a coarser mesh of k-points changes the quadrupole splitting by 0.08 mm/s.", "At Au6 the isomer shift comes out as −0.79 mm/s.", "At Au6, a coarser mesh of k-points changes the quadrupole splitting by 0.04 mm/s.", "At Au7 the isomer shift comes out as −0.40 mm/s.", "At Au7, a coarser mesh of k-points changes the quadrupole splitting by 0.04 mm/s.", "By Löwdin's projections in the DFT code, Au1's d orbitals hold 9.78 electrons, and dxy + dx²−y² − (dxz + dyz)/2 − dz² is −0.02, with z along the axis of Vzz; Au5's d orbitals hold 9.78 electrons, and dxy + dx²−y² − (dxz + dyz)/2 − dz² is −0.01, with z along the axis of Vzz; Au7's d orbitals hold 9.78 electrons, and dxy + dx²−y² − (dxz + dyz)/2 − dz² is −0.01, with z along the axis of Vzz. These counts move charge from anions to cations, so they compare only between sites with like neighbours, and to about 0.03 electron. A positive imbalance makes Vzz more positive, but uneven p orbitals, which aren't counted, often outweigh it.", "The isomer shift is against a source in Pt, from the density at the nucleus by a straight line that is fitted to the measured shifts of 12 sites. It misses those by nearly a fifth of their range, so the shift isn't given as a value."]}, "run_times": {"this_property": ["r²SCAN single point with electric field gradients (16 atoms, 847 k-points): 1.7 min on 16 vCPUs (Intel Xeon).", "r²SCAN single point with electric field gradients on a coarser k-mesh as a check (16 atoms, 336 k-points): 2.4 min on 4 vCPUs (Intel Xeon).", "r²SCAN single point (16 atoms, 864 k-points): 2.0 min on 16 vCPUs (Intel Xeon).", "Together these used 69 vCPU-minutes."]}}